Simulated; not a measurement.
{"series": "Core levels after a step on amorphous SiO₂ with 4.1 OH per nm²: a precursor of Si binds at O–H and loses Cl as HCl", "what_changes": "the rest of the precursor", "about": "These values are gathered from the members' own records, and the series may have further members that aren't given here. A pair of members is compared in the methods that have both. The methods disagree on it if two put it in opposite orders, each by more than any stated margin, and it's otherwise too close to tell if one is within that margin. Signs are counted likewise. A percentage is null where the mean size is within the margin. Agreement between methods doesn't show that they're right.", "quantities": [{"quantity": "Si 2p3/2 binding energy from the clean face's vacuum level, in eV", "methods_and_checks": ["Plane-wave PAW DFT in VASP 6.6.1, as the difference of total energies with and without a core hole, corrected on a surface for the hole's periodic images. Each functional takes the same structure, which r²SCAN+rVV10 in our DFT code relaxed, mostly from a learned potential's proposal. Each element's binding energies are tied to one measured line, so the functionals' agreement on their size shows little, and it's their changes between members that test them. The runs have a frozen core, and on our test molecules r²SCAN's 2p shifts of Al, Si, P and S were on average 6 to 7% larger than all-electron PySCF's, by up to 0.6 eV, and some metals' were off by as large a share or more. A small shift whose initial- and final-state parts nearly cancel can be off by a larger one. A member with unlike atoms of an element gives the sort that its note names. Unless the quantity names an element, that atom can be of another element from one member to the next, as the one that binds comes first. Outside metals each face has its own zero, its vacuum level, so a change of binding energy between faces includes that of their potentials, and spectra wouldn't show it as it stands. Members can differ in their site and coverage, and their own records have the known errors."], "members": [{"member": "Si(nPr)Cl₃", "note": "2p3/2 of Si in C3H7Cl2Si, bonded to C and 2 Cl, and to O of the surface; its sort is unchecked against measurements", "r²SCAN": 108.47, "HSE06": 108.54, "PBEsol": 108.28}, {"member": "SiHCl₃", "note": "2p3/2 of Si in Cl2HSi, bonded to H and 2 Cl, and to O of the surface; its sort is unchecked against measurements", "r²SCAN": 109.06, "HSE06": 109.12, "PBEsol": 108.85}, {"member": "SiMe₃Cl", "note": "2p3/2 of Si in C3H9Si, bonded to 3 C, and to O of the surface; its sort is unchecked against measurements", "r²SCAN": 106.6, "HSE06": 106.62, "PBEsol": 106.53}, {"member": "Si₂Cl₆", "note": "2p3/2 of Si in Cl5Si2, bonded to 2 Cl and Si, and to O of the surface; its sort is unchecked against measurements", "r²SCAN": 108.57, "HSE06": 108.68, "PBEsol": 108.39}], "agreement": {"margin": 0.1, "all methods": {"on_each_member's_sign": {"agree": 4, "disagree": 0}, "on_each_pair's_order": {"agree": 5, "disagree": 0, "too_close_to_tell": 1}}, "HSE06 against r²SCAN": {"on_each_member's_sign": {"agree": 4, "disagree": 0}, "on_each_pair's_order": {"agree": 5, "disagree": 0, "too_close_to_tell": 1}, "mean_difference": 0.065, "mean_absolute_difference_as_percent_of_the_mean_size": 0.1, "mean_absolute_difference_in_changes_between_members_as_percent_of_their_mean_size": 3.7}, "PBEsol against r²SCAN": {"on_each_member's_sign": {"agree": 4, "disagree": 0}, "on_each_pair's_order": {"agree": 5, "disagree": 0, "too_close_to_tell": 1}, "mean_difference": -0.162, "mean_absolute_difference_as_percent_of_the_mean_size": 0.2, "mean_absolute_difference_in_changes_between_members_as_percent_of_their_mean_size": 5.7}}}, {"quantity": "Cl 2p3/2 binding energy from the clean face's vacuum level, in eV", "methods_and_checks": ["Plane-wave PAW DFT in VASP 6.6.1, as the difference of total energies with and without a core hole, corrected on a surface for the hole's periodic images. Each functional takes the same structure, which r²SCAN+rVV10 in our DFT code relaxed, mostly from a learned potential's proposal. Each element's binding energies are tied to one measured line, so the functionals' agreement on their size shows little, and it's their changes between members that test them. The runs have a frozen core, and on our test molecules r²SCAN's 2p shifts of Al, Si, P and S were on average 6 to 7% larger than all-electron PySCF's, by up to 0.6 eV, and some metals' were off by as large a share or more. A small shift whose initial- and final-state parts nearly cancel can be off by a larger one. A member with unlike atoms of an element gives the sort that its note names. Unless the quantity names an element, that atom can be of another element from one member to the next, as the one that binds comes first. Outside metals each face has its own zero, its vacuum level, so a change of binding energy between faces includes that of their potentials, and spectra wouldn't show it as it stands. Members can differ in their site and coverage, and their own records have the known errors."], "members": [{"member": "Si(nPr)Cl₃", "note": "2p3/2 of Cl in C3H7Cl2Si, bonded to Si; its sort is unchecked against measurements", "r²SCAN": 205.78, "HSE06": 205.78, "PBEsol": 205.72}, {"member": "SiHCl₃", "note": "2p3/2 of Cl in Cl2HSi, bonded to Si; its sort is unchecked against measurements", "r²SCAN": 206.16, "HSE06": 206.15, "PBEsol": 206.1}, {"member": "Si₂Cl₆", "note": "2p3/2 of Cl in Cl5Si2, bonded to Si; its sort is unchecked against measurements", "r²SCAN": 205.85, "HSE06": 205.84, "PBEsol": 205.77}], "agreement": {"margin": 0.1, "all methods": {"on_each_member's_sign": {"agree": 3, "disagree": 0}, "on_each_pair's_order": {"agree": 2, "disagree": 0, "too_close_to_tell": 1}}, "HSE06 against r²SCAN": {"on_each_member's_sign": {"agree": 3, "disagree": 0}, "on_each_pair's_order": {"agree": 2, "disagree": 0, "too_close_to_tell": 1}, "mean_difference": -0.00667, "mean_absolute_difference_as_percent_of_the_mean_size": 0.0, "mean_absolute_difference_in_changes_between_members_as_percent_of_their_mean_size": 2.6}, "PBEsol against r²SCAN": {"on_each_member's_sign": {"agree": 3, "disagree": 0}, "on_each_pair's_order": {"agree": 2, "disagree": 0, "too_close_to_tell": 1}, "mean_difference": -0.0667, "mean_absolute_difference_as_percent_of_the_mean_size": 0.0, "mean_absolute_difference_in_changes_between_members_as_percent_of_their_mean_size": 5.3}}}, {"quantity": "C 1s binding energy from the clean face's vacuum level, in eV", "methods_and_checks": ["Plane-wave PAW DFT in VASP 6.6.1, as the difference of total energies with and without a core hole, corrected on a surface for the hole's periodic images. Each functional takes the same structure, which r²SCAN+rVV10 in our DFT code relaxed, mostly from a learned potential's proposal. Each element's binding energies are tied to one measured line, so the functionals' agreement on their size shows little, and it's their changes between members that test them. The runs have a frozen core, and on our test molecules r²SCAN's 2p shifts of Al, Si, P and S were on average 6 to 7% larger than all-electron PySCF's, by up to 0.6 eV, and some metals' were off by as large a share or more. A small shift whose initial- and final-state parts nearly cancel can be off by a larger one. A member with unlike atoms of an element gives the sort that its note names. Unless the quantity names an element, that atom can be of another element from one member to the next, as the one that binds comes first. Outside metals each face has its own zero, its vacuum level, so a change of binding energy between faces includes that of their potentials, and spectra wouldn't show it as it stands. Members can differ in their site and coverage, and their own records have the known errors."], "members": [{"member": "Si(nPr)Cl₃", "note": "1s of C in C3H7Cl2Si, bonded to 2 H, C and Si; its sort is unchecked against measurements", "r²SCAN": 290.08, "HSE06": 290.14, "PBEsol": 290.13}, {"member": "SiMe₃Cl", "note": "1s of C in C3H9Si, bonded to 3 H and Si; its sort is unchecked against measurements", "r²SCAN": 289.76, "HSE06": 289.79, "PBEsol": 289.78}], "agreement": {"margin": 0.1, "all methods": {"on_each_member's_sign": {"agree": 2, "disagree": 0}, "on_each_pair's_order": {"agree": 1, "disagree": 0}}, "HSE06 against r²SCAN": {"on_each_member's_sign": {"agree": 2, "disagree": 0}, "on_each_pair's_order": {"agree": 1, "disagree": 0}, "mean_difference": 0.045, "mean_absolute_difference_as_percent_of_the_mean_size": 0.0, "mean_absolute_difference_in_changes_between_members_as_percent_of_their_mean_size": 9.4}, "PBEsol against r²SCAN": {"on_each_member's_sign": {"agree": 2, "disagree": 0}, "on_each_pair's_order": {"agree": 1, "disagree": 0}, "mean_difference": 0.035, "mean_absolute_difference_as_percent_of_the_mean_size": 0.0, "mean_absolute_difference_in_changes_between_members_as_percent_of_their_mean_size": 9.4}}}, {"quantity": "shift from the substrate's own line, of a surface atom that the species has changed, in eV", "methods_and_checks": ["Plane-wave PAW DFT in VASP 6.6.1, as the difference of total energies with and without a core hole, corrected on a surface for the hole's periodic images. Each functional takes the same structure, which r²SCAN+rVV10 in our DFT code relaxed, mostly from a learned potential's proposal. Each element's binding energies are tied to one measured line, so the functionals' agreement on their size shows little, and it's their changes between members that test them. The runs have a frozen core, and on our test molecules r²SCAN's 2p shifts of Al, Si, P and S were on average 6 to 7% larger than all-electron PySCF's, by up to 0.6 eV, and some metals' were off by as large a share or more. A small shift whose initial- and final-state parts nearly cancel can be off by a larger one. A member with unlike atoms of an element gives the sort that its note names. Unless the quantity names an element, that atom can be of another element from one member to the next, as the one that binds comes first. Outside metals each face has its own zero, its vacuum level, so a change of binding energy between faces includes that of their potentials, and spectra wouldn't show it as it stands. Members can differ in their site and coverage, and their own records have the known errors."], "members": [{"member": "Si(nPr)Cl₃", "note": "1s of surface O bonded to Si, and to Si of the species; its sort is unchecked against measurements", "r²SCAN": 0.01, "HSE06": 0.0, "PBEsol": 0.02}, {"member": "SiHCl₃", "note": "1s of surface O bonded to Si, and to Si of the species; its sort is unchecked against measurements", "r²SCAN": 0.31, "HSE06": 0.32, "PBEsol": 0.33}, {"member": "SiMe₃Cl", "note": "1s of surface O bonded to Si, and to Si of the species; its sort is unchecked against measurements", "r²SCAN": -0.61, "HSE06": -0.62, "PBEsol": -0.58}, {"member": "Si₂Cl₆", "note": "1s of surface O bonded to Si, and to Si of the species; its sort is unchecked against measurements", "r²SCAN": 0.09, "HSE06": 0.09, "PBEsol": 0.09}], "agreement": {"margin": 0.1, "all methods": {"on_each_member's_sign": {"agree": 2, "disagree": 0, "too_close_to_tell": 2}, "on_each_pair's_order": {"agree": 5, "disagree": 0, "too_close_to_tell": 1}}, "HSE06 against r²SCAN": {"on_each_member's_sign": {"agree": 2, "disagree": 0, "too_close_to_tell": 2}, "on_each_pair's_order": {"agree": 5, "disagree": 0, "too_close_to_tell": 1}, "mean_difference": -0.0025, "mean_absolute_difference_as_percent_of_the_mean_size": 2.9, "mean_absolute_difference_in_changes_between_members_as_percent_of_their_mean_size": 2.5}, "PBEsol against r²SCAN": {"on_each_member's_sign": {"agree": 2, "disagree": 0, "too_close_to_tell": 2}, "on_each_pair's_order": {"agree": 5, "disagree": 0, "too_close_to_tell": 1}, "mean_difference": 0.015, "mean_absolute_difference_as_percent_of_the_mean_size": 5.9, "mean_absolute_difference_in_changes_between_members_as_percent_of_their_mean_size": 3.5}}}]}